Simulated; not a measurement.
{"formula": "La2IrO5", "space_group": "I4/m", "property": "a calculation that gave no result", "of": {"calculation": "magnetocrystalline anisotropy", "settings": {"functional": "r2SCAN", "self-consistent": false}}, "method": {"name": "magnetocrystalline anisotropy, for the crystal as relaxed in r²SCAN", "program": "dft"}, "notes": ["The remaining notes are on the crystal's structure and ground state.", "The ground state's band edges weren't searched for again with spin–orbit coupling, so its gap with that may be too wide. The ground state's two gaps alone don't show whether spin–orbit coupling has inverted the bands.", "The magnetic orders were compared without spin–orbit coupling, which is strong on Ir, and can change which is lowest.", "r²SCAN can choose the wrong magnetic order, or give one to a crystal that really has none."], "caution": "The crystal's structure or ground state is in some doubt; see the notes after the results.", "structure": {"cell": {"a": 9.074, "c": 5.841}, "sites": [["La", "8h", 0.1072, 0.3199, 0], ["Ir", "4e", 0, 0, 0.2658], ["O", "4d", 0, 0.5, 0.25], ["O", "16i", 0.0943, 0.8107, 0.2454]], "relaxed_in": "r²SCAN", "starting_structure": "a calculated one from the Open Quantum Materials Database"}, "ground_state": {"method": "r²SCAN", "program": "dft", "energy_above_hull_meV_per_atom": 28, "magnetic_order": "antiferromagnetic", "kind_of_order_is_decided_in_this_method": false}, "notes_on_the_results": {"notes": ["The anisotropy is not settled, since second variation couldn't be solved, and self-consistent runs alone aren't made for an order of so low a symmetry. The finest k-mesh has 40 points, with a smearing of 0.05 eV.", "The remaining notes are on the crystal's structure and ground state.", "The magnetic order is undecided, since the states that were compared may fill their orbitals differently.", "A distortion to a lower symmetry strains the crystal by up to 1.3% and shifts atoms by up to 0.04 Å, which is averaged out in the structure that is given.", "Without a U, the gap in r²SCAN of a compound with moments on an open d shell can be several times too narrow."]}, "run_times": {"this_calculation": ["r²SCAN single point with force-theorem magnetic anisotropy, stopped by an error (32 atoms, 40 k-points, spin-polarised): 3.9 min on 16 vCPUs (Intel Xeon).", "r²SCAN single point (32 atoms, 40 k-points, spin-polarised): 1.7 min on 16 vCPUs (AMD EPYC).", "pymatgen, Ewald sums of magnetic dipoles: 1 s on 4 vCPUs (AMD EPYC).", "Together these used 89 vCPU-minutes."]}}